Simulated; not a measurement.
{"material": "amorphous SiO₂/largely crystalline HfO₂ with an oxide layer of 50% Mg and 50% Zr", "family": "dipole layers between amorphous silica and largely crystalline hafnia", "design": {"dopant": "Zr", "codopant": "Mg", "share": 50}, "added_cations_1e14_per_cm2": {"Mg": 3.63, "Zr": 3.63}, "method": "Learned potentials made this structure. NEP89 quenched the two films, and PET-MAD relaxed them, and then, with every mass set to 25 u, melted the middle of the stack at 5000 K, held it at 3200 K for 4.5 ps, cooled it to 1400 K in 9 ps and then to 100 K, and relaxed it. r²SCAN at 500 eV (PAW, Γ point, dipole correction) then relaxed it for up to 12 steps, towards 0.12 eV/Å. Atoms tagged 0 stayed where the potentials put them, and those tagged 2 moved as one body. The undoped stacks' and crystalline oxides' values were calculated beforehand in the DFT code, with the same PAW files. A threshold shift is the vacuum step of a blank, which is the same stack with a layer of HfO₂, less this stack's.", "check_against_measurements": "This method missed its check: for six elements, differences between mean shifts were 0.32 V off, where 0.25 was allowed and predicting no change gives 0.44. That supports a large change's direction, and not its size. The other quantities are unchecked. No measured shift was compared for Zr.", "limits": "There is no silicon channel, gate metal or fixed charge, and the layer was put at the interface by hand. The potentials have no explicit long-range electrostatics. PET-MAD's energies favour large dipoles more than r²SCAN's do, so it probably exaggerates differences between layers. The slab's free faces can set its gap. The melt's height is fixed by an assumed volume for each oxide, which the added thickness mostly repeats.", "note": "This is one small glass. Its step scatters from glass to glass by 0.6 to 1.2 V, depending on the layer, so only the mean of many is a prediction. A state's shares are as the DFT code divides it among the atoms, and another division would give other shares.", "zero_of_the_shifts": "The blank only adds HfO₂ to HfO₂, which should shift nothing, yet its vacuum step lies 0.26 ± 0.05 V from that of the stack with no layer, for an unknown cause. So the zero of these shifts is unsure by about that much, and those from the blank were mostly more negative than the measured ones. This layer's mean shift is negative from the blank and positive from the stack with no layer, so the calculation doesn't show which way it moves a threshold.", "threshold_shift_of_all_cells_V": {"mean": -0.186, "standard_error": 0.068, "cells": 127, "mean_from_the_stack_with_no_layer": 0.075}, "r2SCAN": {"vacuum_step_hafnia_less_silica_eV": -1.536, "slab_gap_eV": 3.717, "highest_filled_state_shares": {"O": 0.95, "Si": 0.01, "Hf": 0.02, "Mg": 0.0, "Zr": 0.01}, "lowest_empty_state_shares": {"O": 0.49, "Si": 0.0, "Hf": 0.51, "Mg": 0.0, "Zr": 0.0}, "threshold_shift_V": 0.762, "largest_force_left_eV_per_angstrom": 0.118, "dopants": {"Mg": {"effective_coordination_number": 4.43, "oxygen_bond_angstrom": 2.02, "share_of_its_oxygens_on_Si": 0.6, "share_of_its_oxygens_on_Hf": 0.4}, "Zr": {"effective_coordination_number": 4.76, "oxygen_bond_angstrom": 2.053, "share_of_its_oxygens_on_Si": 0.37, "share_of_its_oxygens_on_Hf": 0.58}}, "Si_O_Si_bridges": 42, "oxygens_on_one_Si": 12, "O_O_bonds": 0}, "structure_from_the_learned_potentials": {"cell_angstrom": [10.5, 10.5, 29.0], "elements": "O O O O O O Si O O O O Si O Si O O O O O O Si Si O O O Si O O Si Si O O Si O O O Si Si O O O Si O Si O Si O O O O O Si Si Si O O Si Si O Si O Si O Si O O O Si O O O Si O O O Hf O O O Hf Hf Hf O O O Hf Hf O O O O O O O O O O O Hf O O Hf O Hf O Hf O O Hf Hf O O Hf O O Hf Hf Hf O O O O O Hf Hf Hf O O O O O O Hf O O O Hf Hf O O Hf Hf O O Mg Mg O O O Mg Zr O O O Zr O O Mg O O O O Zr Zr", "tags": "10001101011011010100010001101011110100110100101110011000110110110010001012112222121121221212222111111221211221212112211222212111121221121112221211111111111111111111", "positions_angstrom": [[1.138, 1.324, 17.288], [0.661, 9.747, 8.418], [6.392, 0.08, 6.154], [7.056, 6.276, 8.043], [9.676, 1.358, 12.171], [6.512, 4.509, 9.902], [3.548, 4.322, 8.665], [9.822, 7.976, 13.952], [1.014, 5.761, 5.796], [1.918, 8.746, 10.467], [6.182, 3.985, 17.352], [2.032, 4.522, 6.094], [5.53, 6.137, 11.749], [6.821, 9.588, 10.157], [0.21, 8.219, 6.3], [8.698, 2.227, 9.754], [8.786, 9.761, 7.143], [3.914, 5.272, 9.906], [6.623, 9.384, 8.568], [3.448, 2.837, 9.313], [7.683, 5.137, 8.974], [6.482, 7.303, 12.264], [4.848, 4.446, 7.696], [6.923, 8.059, 6.218], [3.56, 4.6, 5.443], [10.307, 6.317, 9.897], [4.87, 3.691, 11.842], [0.083, 6.417, 8.207], [1.638, 10.089, 9.633], [8.781, 2.547, 8.168], [8.221, 10.335, 10.536], [2.326, 4.656, 13.067], [2.093, 8.722, 12.084], [5.756, 7.827, 13.602], [0.452, 0.403, 6.04], [1.722, 1.761, 12.937], [10.4, 6.648, 6.597], [6.131, 1.59, 6.721], [1.047, 5.521, 10.638], [7.937, 6.723, 12.707], [1.228, 3.154, 5.646], [1.378, 5.668, 12.293], [7.602, 1.926, 7.28], [0.953, 1.858, 6.606], [9.983, 7.508, 11.077], [5.069, 4.354, 6.089], [8.837, 5.639, 9.987], [6.759, 8.207, 10.956], [3.277, 3.066, 17.098], [2.431, 1.623, 7.216], [10.278, 2.245, 7.661], [0.741, 0.874, 12.117], [8.49, 1.344, 11.086], [3.51, 1.493, 8.408], [5.62, 2.829, 5.769], [5.017, 1.381, 7.874], [7.414, 4.156, 16.253], [5.983, 0.726, 12.268], [8.871, 6.285, 6.11], [5.209, 4.87, 10.838], [0.956, 0.751, 10.51], [7.275, 6.494, 6.452], [10.352, 5.674, 12.932], [9.523, 7.045, 12.614], [2.263, 4.556, 7.706], [8.531, 4.134, 8.036], [7.17, 1.855, 11.963], [10.399, 9.663, 6.973], [6.222, 5.468, 5.697], [3.064, 0.186, 9.217], [1.917, 7.202, 12.562], [7.186, 9.444, 7.033], [10.433, 8.94, 16.545], [3.992, 10.254, 23.545], [8.625, 9.375, 18.651], [9.384, 7.597, 19.389], [9.228, 2.608, 21.544], [7.488, 7.814, 23.5], [7.494, 10.257, 23.548], [5.739, 3.855, 23.128], [5.802, 3.416, 19.366], [7.491, 1.197, 22.023], [9.069, 1.387, 17.862], [7.633, 1.406, 19.936], [3.99, 2.561, 23.495], [10.392, 10.343, 18.072], [3.994, 6.442, 22.022], [9.241, 0.078, 21.734], [5.758, 9.387, 18.985], [3.989, 5.005, 23.553], [2.274, 5.881, 17.258], [2.234, 2.601, 21.542], [0.494, 5.001, 23.557], [9.236, 7.855, 21.542], [5.743, 0.078, 21.73], [4.256, 3.392, 14.702], [0.893, 3.779, 19.043], [7.703, 3.981, 19.583], [2.289, 2.257, 18.825], [7.526, 6.859, 19.893], [0.411, 1.314, 19.826], [5.744, 9.106, 23.12], [5.737, 2.605, 21.54], [5.103, 2.196, 16.298], [7.489, 5.006, 23.557], [2.809, 4.422, 15.588], [9.668, 0.674, 15.066], [0.484, 2.559, 23.498], [9.238, 3.856, 23.132], [5.696, 7.494, 19.284], [5.743, 5.326, 21.738], [3.232, 0.641, 19.642], [7.491, 6.445, 22.028], [3.715, 3.901, 19.503], [7.575, 5.702, 15.673], [2.245, 9.103, 23.12], [0.495, 6.439, 22.025], [7.008, 0.271, 18.355], [4.005, 0.787, 15.56], [2.25, 7.85, 21.536], [7.484, 2.563, 23.5], [3.998, 7.812, 23.493], [9.243, 5.329, 21.745], [2.204, 5.388, 19.178], [3.991, 1.192, 22.02], [3.052, 7.747, 16.348], [2.949, 8.638, 18.102], [6.686, 0.739, 16.443], [3.855, 6.711, 19.908], [0.5, 7.81, 23.492], [7.58, 8.44, 15.792], [2.243, 5.323, 21.735], [9.242, 9.108, 23.125], [0.614, 9.108, 19.506], [0.995, 3.658, 15.424], [0.492, 10.25, 23.551], [9.247, 2.759, 19.417], [2.544, 9.23, 19.846], [5.444, 1.751, 18.43], [2.239, 0.075, 21.731], [0.49, 1.191, 22.025], [2.24, 3.855, 23.128], [4.779, 8.689, 15.884], [5.744, 7.854, 21.536], [5.835, 3.181, 13.422], [7.763, 10.38, 15.036], [3.481, 9.364, 12.516], [2.347, 8.948, 14.993], [3.97, 6.183, 15.324], [3.243, 2.903, 12.767], [10.241, 2.31, 16.055], [0.607, 6.458, 19.93], [5.562, 6.78, 17.508], [0.891, 9.778, 12.663], [9.174, 7.379, 15.932], [9.401, 6.621, 17.717], [4.718, 1.408, 12.965], [0.479, 9.579, 14.656], [5.681, 0.036, 10.828], [6.49, 10.3, 13.511], [8.869, 3.667, 16.771], [6.834, 3.161, 15.084], [4.316, 9.875, 14.263], [5.91, 7.029, 15.526]]}, "structure_after_r2SCAN": {"cell_angstrom": [10.5, 10.5, 29.0], "elements": "O O O O O O Si O O O O Si O Si O O O O O O Si Si O O O Si O O Si Si O O Si O O O Si Si O O O Si O Si O Si O O O O O Si Si Si O O Si Si O Si O Si O Si O O O Si O O O Si O O O Hf O O O Hf Hf Hf O O O Hf Hf O O O O O O O O O O O Hf O O Hf O Hf O Hf O O Hf Hf O O Hf O O Hf Hf Hf O O O O O Hf Hf Hf O O O O O O Hf O O O Hf Hf O O Hf Hf O O Mg Mg O O O Mg Zr O O O Zr O O Mg O O O O Zr Zr", "tags": "10001101011011010100010001101011110100110100101110011000110110110010001012112222121121221212222111111221211221212112211222212111121221121112221211111111111111111111", "positions_angstrom": [[0.887, 1.391, 17.047], [0.661, 9.747, 8.418], [6.392, 0.08, 6.154], [7.056, 6.276, 8.043], [9.635, 1.366, 12.128], [6.507, 4.492, 9.878], [3.548, 4.322, 8.665], [9.78, 8.056, 13.834], [1.014, 5.761, 5.796], [1.881, 8.744, 10.438], [5.969, 4.009, 17.129], [2.032, 4.522, 6.094], [5.58, 5.995, 11.824], [6.728, 9.59, 10.149], [0.21, 8.219, 6.3], [8.668, 2.179, 9.736], [8.786, 9.761, 7.143], [3.915, 5.311, 9.881], [6.623, 9.384, 8.568], [3.448, 2.837, 9.313], [7.683, 5.137, 8.974], [6.383, 7.313, 12.225], [4.848, 4.446, 7.696], [6.923, 8.059, 6.218], [3.56, 4.6, 5.443], [10.29, 6.324, 9.865], [4.794, 3.622, 11.72], [0.083, 6.417, 8.207], [1.634, 10.1, 9.621], [8.781, 2.547, 8.168], [8.137, 10.288, 10.6], [2.229, 4.667, 13.06], [2.042, 8.746, 12.054], [5.588, 7.843, 13.512], [0.452, 0.403, 6.04], [1.657, 1.806, 12.89], [10.4, 6.648, 6.597], [6.131, 1.59, 6.721], [1.018, 5.524, 10.621], [7.883, 6.857, 12.652], [1.228, 3.154, 5.646], [1.303, 5.702, 12.265], [7.602, 1.926, 7.28], [0.953, 1.858, 6.606], [9.957, 7.551, 10.993], [5.069, 4.354, 6.089], [8.828, 5.635, 9.995], [6.541, 8.185, 10.884], [3.07, 3.082, 16.856], [2.431, 1.623, 7.216], [10.278, 2.245, 7.661], [0.702, 0.907, 12.052], [8.431, 1.321, 11.072], [3.51, 1.493, 8.408], [5.62, 2.829, 5.769], [5.017, 1.381, 7.874], [7.272, 4.187, 16.132], [5.914, 0.746, 12.19], [8.871, 6.285, 6.11], [5.196, 4.839, 10.796], [0.946, 0.792, 10.456], [7.275, 6.494, 6.452], [10.27, 5.733, 12.874], [9.47, 7.121, 12.523], [2.263, 4.556, 7.706], [8.531, 4.134, 8.036], [7.113, 1.874, 11.921], [10.399, 9.663, 6.973], [6.222, 5.468, 5.697], [3.064, 0.186, 9.217], [1.873, 7.218, 12.533], [7.186, 9.444, 7.033], [10.276, 8.958, 16.402], [3.755, 10.326, 23.294], [8.377, 9.426, 18.399], [9.15, 7.669, 19.148], [8.991, 2.68, 21.292], [7.251, 7.886, 23.248], [7.257, 10.329, 23.296], [5.502, 3.927, 22.876], [5.528, 3.491, 19.135], [7.254, 1.269, 21.771], [8.788, 1.424, 17.608], [7.408, 1.45, 19.696], [3.752, 2.633, 23.243], [10.133, 10.426, 17.856], [3.757, 6.513, 21.77], [9.004, 0.149, 21.482], [5.508, 9.433, 18.751], [3.752, 5.076, 23.302], [2.032, 5.885, 16.983], [1.997, 2.673, 21.291], [0.257, 5.073, 23.306], [8.999, 7.927, 21.29], [5.506, 0.15, 21.479], [4.184, 3.443, 14.539], [0.675, 3.86, 18.791], [7.412, 4.037, 19.417], [2.044, 2.336, 18.572], [7.301, 6.933, 19.663], [0.14, 1.402, 19.57], [5.507, 9.178, 22.868], [5.5, 2.677, 21.288], [4.89, 2.201, 16.1], [7.252, 5.078, 23.306], [2.628, 4.446, 15.347], [9.511, 0.679, 14.935], [0.247, 2.631, 23.246], [9.001, 3.928, 22.88], [5.462, 7.55, 19.088], [5.506, 5.398, 21.486], [2.959, 0.693, 19.356], [7.254, 6.516, 21.776], [3.445, 3.946, 19.248], [7.43, 5.712, 15.504], [2.008, 9.175, 22.869], [0.258, 6.51, 21.774], [6.762, 0.31, 18.131], [3.766, 0.791, 15.42], [2.013, 7.922, 21.284], [7.247, 2.635, 23.249], [3.761, 7.884, 23.242], [9.005, 5.401, 21.494], [1.96, 5.465, 18.923], [3.754, 1.264, 21.768], [2.855, 7.743, 16.157], [2.709, 8.562, 17.938], [6.44, 0.72, 16.21], [3.648, 6.707, 19.684], [0.262, 7.881, 23.24], [7.419, 8.448, 15.623], [2.006, 5.395, 21.484], [9.005, 9.18, 22.874], [0.359, 9.201, 19.294], [0.773, 3.706, 15.26], [0.255, 10.322, 23.299], [8.96, 2.849, 19.13], [2.275, 9.305, 19.615], [5.219, 1.799, 18.222], [2.002, 0.147, 21.48], [0.253, 1.263, 21.773], [2.003, 3.927, 22.876], [4.607, 8.669, 15.803], [5.507, 7.926, 21.284], [5.831, 3.232, 13.297], [7.635, 10.378, 14.885], [3.437, 9.411, 12.422], [2.217, 8.969, 14.816], [3.821, 6.196, 15.16], [3.209, 2.886, 12.685], [10.0, 2.379, 15.861], [0.385, 6.548, 19.687], [5.396, 6.714, 17.369], [0.839, 9.815, 12.584], [9.019, 7.407, 15.743], [9.195, 6.642, 17.519], [4.678, 1.413, 12.941], [0.366, 9.645, 14.565], [5.602, 0.101, 10.734], [6.425, 10.243, 13.354], [8.69, 3.753, 16.813], [6.852, 3.157, 14.933], [4.247, 9.881, 14.177], [5.744, 7.014, 15.422]]}, "run_times": ["melt and quench of 2 cells with the learned potential PET-MAD, 64 runs (164 atoms): 2,145 to 4,724 s each on 4 vCPUs (AMD EPYC, Intel Xeon).", "r²SCAN relaxation, 127 runs (164 atoms): 98 to 1,416 s each on 16 vCPUs (AMD EPYC, Intel Xeon).", "HSE06 single point, 4 runs (164 atoms): 370 to 740 s each on 16 vCPUs (AMD EPYC, Intel Xeon)."]}